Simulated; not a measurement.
{"formula": "ThAu2Ge2", "space_group": "I4/mmm", "property": "phonon-limited electrical resistivity", "method": {"name": "An attempt at harmonic phonons and their coupling to the electrons by linear response in PBEsol, with spin–orbit coupling", "program": "dft", "known_error": "In our tests on 16 heavy metals it gave 0.6 to 1.3 times the measured resistivities, and typically 0.85 times."}, "notes": ["The second relaxation has no spin–orbit coupling.", "It's in PBEsol since we don't run r²SCAN's linear response with spin–orbit coupling."], "structure": {"cell": {"a": 4.454, "c": 10.298}, "sites": [["Th", "2a", 0, 0, 0], ["Au", "4d", 0, 0.5, 0.25], ["Ge", "4e", 0, 0, 0.3831]], "relaxed_in": "r²SCAN", "starting_structure": "a calculated one from the Materials Project"}, "values": {"resistivity_300K_microohm_cm": null}, "ground_state": {"method": "r²SCAN", "program": "dft", "energy_above_hull_meV_per_atom": 72, "magnetic_order": "none"}, "notes_on_the_results": {"notes": ["No value is given. In PBEsol it has an imaginary harmonic phonon, of 6.0i meV at Γ. The crystal may distort, or be held by its atoms' own motion, or the functional may be wrong. Over the two modes of that frequency, Ge has 60% of the atoms' mean square displacement and Au 40%. That displacement is 100% in the plane of a and b. Of the mean square motion between Ge and its nearest neighbours (Au and Ge), nearly all is across the bonds. For the linear response, the crystal was first relaxed again in PBEsol, where its volume is 2.5% smaller."]}, "run_times": {"this_property": ["PBEsol single point, 2 runs (5 atoms): 4 s (75 k-points) and 16 s (864 k-points) on 4 vCPUs (Intel Xeon).", "PBEsol relaxation (5 atoms, 400 k-points, 6 steps): 21 s on 4 vCPUs (Intel Xeon).", "PBEsol+SOC DFPT electron–phonon coupling with its ground state, Boltzmann resistivity and Eliashberg equations, stopped early after an imaginary phonon (5 atoms, 432 k-points, 16-point q-mesh): 4.6 min on 60 vCPUs (Intel Xeon).", "Together these used 4.6 vCPU-hours."]}}